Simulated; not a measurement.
{"property": "migration barrier of a dopant or an impurity", "host": "TiC", "host_structure": "rock-salt", "guest": "O", "defect": "O on a site of C, paired with a vacancy of C", "definition": "The highest point of the lowest path that was found on which the guest can travel without end in at least one direction, counted from the defect's lowest form (a form is a relaxed local minimum). As for diffusion in equilibrium, the path needn't pass through that form, though a guest that starts there has to get out of it first. Only paths on which the vacancy stays within 4.4 Å of the guest's site count, so the path has any way that the vacancy needs round the guest as well as their exchange. At most one host atom may be on a site of another element, and it has to stay near the guest. It leaves out the energy to form the vacancy.", "method": "Plane-wave PAW DFT in our DFT code, on the host's r²SCAN lattice, with the supercell fixed and all atoms free. Forms were relaxed from many starts and joined by climbing-image elastic bands, in r²SCAN at 420 eV, in 128 sites with 2×2×2 k-points. In all it took 32 relaxations and 41 bands in r²SCAN. r²SCAN's barrier is from single points on the deciding structures, at 520 eV with 4×4×4 k-points. It has no spin polarisation. There is no zero-point, thermal, spin–orbit or added dispersion term.", "known_errors": "r²SCAN missed 10 measured activation energies of solutes in Cu and Al by 0.23 eV on average (at worst 0.56 too low). No other host was checked. The search can miss a lower form or path. A second one, with other random starts and twice the effort, moved 3 of 97 barriers by over 0.1 eV. VASP, on the same structures, came within 0.02 eV of 18 r²SCAN barriers of closed-shell defects in hosts with a gap, on average, and 0.11 at worst.", "migration_barrier_eV": {"r2SCAN": 3.31}, "r2SCAN_barrier_is_for_travel": "in all three dimensions", "highest_hop_in_which_the_guest_moves": {"top_over_the_lowest_form_eV": {"r2SCAN": 3.31}, "top_over_its_own_lower_end_in_r2SCAN_as_relaxed_eV": 3.33}, "directions": {"about": "These are r²SCAN's as relaxed, and those by extent count from form A. Directions and planes are in the conventional cell, and stand for their equivalents, which together may span more dimensions than one path does. All but the lowest had a lighter search, and so are upper bounds.", "r2SCAN_barriers_by_extent_of_travel_eV": {"in all three dimensions": 3.33}}, "path": {"about": "Structures and energies here are r²SCAN's as relaxed, before the final single points, and energies count from form A. A letter stands for all of a form's copies by symmetry, and a hop may be taken either way. Up to five of the lowest forms are listed, with those on the path. Other atoms than those named may lie well off their sites.", "forms": {"A": {"r2SCAN_energy_eV": 0.0, "is": "O on a site of C, with a site of C empty 3.1 Å from its own. Nearest to the guest are 6 Ti at 2.18 to 2.24 Å."}, "B": {"r2SCAN_energy_eV": 0.14, "is": "O on a site of C, with a site of C empty 4.3 Å from its own. Nearest to the guest are 1 Ti at 2.01 Å and 5 Ti at 2.22 to 2.26 Å."}, "C": {"r2SCAN_energy_eV": 2.33, "is": "O on a site of C, with a site of C empty 3.1 Å from its own. Nearest to the guest are 6 Ti at 2.09 to 2.25 Å."}, "D": {"r2SCAN_energy_eV": 2.39, "is": "O on a site of C, with a site of C empty 3.1 Å from its own. Nearest to the guest are 6 Ti at 2.03 to 2.29 Å."}, "E": {"r2SCAN_energy_eV": 2.88, "is": "O on a site of C, with a site of C empty 3.1 Å from its own. Nearest to the guest are 3 Ti at 2.05 to 2.09 Å, 3 Ti at 2.30 to 2.35 Å and 1 C at 2.45 Å."}}, "hops": [{"hop": 1, "between": ["A", "E"], "largest_moves": "C by 1.8 Å", "r2SCAN_energies_along_it_eV": [0.0, 0.6, 2.53, 3.32, 3.18, 2.94, 2.88], "is_the_highest": true}, {"hop": 2, "between": ["A", "A"], "largest_moves": "O by 3.0 Å", "r2SCAN_energies_along_it_eV": [0.0, 0.66, 2.47, 3.33, 2.75, 1.51, 0.43, 0.0]}], "a_sequence_of_hops_that_repeats": [1, 1, 2], "at_the_highest_saddle": "Nearest to the guest are 6 Ti at 2.12 to 2.34 Å."}, "r2SCAN_as_relaxed_by_sites_in_the_supercell_eV": {"128": 3.33}, "structures": {"about": "The cells are the host's r²SCAN ones. The atoms are those within 4.5 Å of the guest, in Å from it, as r²SCAN relaxed them. The saddle needn't lie beside the lowest form.", "space_group": "Fm-3m (225)", "conventional_cell_ang": [[4.328, 0.0, 0.0], [0.0, 4.328, 0.0], [0.0, 0.0, 4.328]], "supercell_ang": [[0.0, 8.655, 8.655], [8.655, 0.0, 8.655], [8.655, 8.655, 0.0]], "lowest_form": ["O 0.00 0.00 0.00", "Ti 2.17 -0.13 0.00", "Ti -0.13 2.17 0.00", "Ti -0.01 -0.01 -2.21", "Ti -0.01 -0.01 2.21", "Ti -0.03 -2.24 0.00", "Ti -2.24 -0.03 0.00", "C 2.13 -0.01 2.14", "C -0.01 2.13 2.14", "C 2.13 0.00 -2.14", "C 0.00 2.13 -2.14", "C 2.13 -2.15 0.00", "C -2.15 2.13 0.00", "C -0.02 -2.17 -2.16", "C -2.17 -0.02 -2.16", "C -0.02 -2.17 2.16", "C -2.17 -0.02 2.16", "C -2.17 -2.17 0.00", "Ti 2.14 -2.19 2.18", "Ti 2.14 -2.19 -2.18", "Ti -2.19 2.14 2.18", "Ti -2.19 2.14 -2.18", "Ti -2.18 -2.18 2.17", "Ti -2.18 -2.18 -2.17", "Ti 2.14 2.14 -2.27", "Ti 2.15 2.15 2.27", "C 4.28 -0.01 0.00", "C -0.01 4.28 0.00", "C -0.02 -0.02 -4.32", "C -0.02 -0.02 4.32", "C -0.02 -4.33 0.00", "C -4.33 -0.02 0.00"], "highest_saddle": ["O 0.00 0.00 0.00", "Ti 0.07 2.12 0.04", "Ti -2.16 -0.07 0.02", "Ti 0.04 -0.08 -2.19", "Ti -0.01 -0.07 2.21", "Ti 2.22 -0.06 -0.04", "Ti -0.14 -2.33 -0.13", "C 1.65 -1.99 0.69", "C 0.42 -2.17 1.88", "C -2.10 2.08 0.04", "C 0.06 2.08 -2.12", "C -2.10 -0.08 -2.12", "C -2.05 -0.10 2.18", "C 0.08 2.05 2.19", "C 2.21 2.04 0.06", "C 2.21 -0.11 -2.07", "C -2.16 -2.25 0.03", "C 0.06 -2.25 -2.16", "Ti -2.10 2.09 -2.13", "Ti -2.10 2.08 2.21", "Ti 2.23 2.08 -2.13", "Ti -2.14 -2.26 -2.16", "Ti -2.15 -2.26 2.17", "Ti 2.23 2.18 2.21", "Ti 2.21 -2.26 -2.24", "Ti 2.42 -2.39 2.43", "C 0.06 4.24 0.04", "C -4.26 -0.08 0.04", "C 0.06 -0.08 -4.28", "C 0.10 -0.10 4.32", "C 4.34 -0.11 0.07", "C 0.05 -4.42 0.02"]}, "warnings_in_any_run_including_those_set_aside": {"cutoff_below_recommended": "The cutoff of 420 eV is below the recommended 500 eV.", "neb_end_point": "The last end point is at least 2.781 eV higher than another geometry on the same side of the energy maximum, so the barrier from this end point is underestimated."}, "run_times": ["a stretch of the search, which is many r²SCAN relaxations and elastic bands, in our DFT code, 6 runs (127 atoms): 1,061 to 6,724 s each on 16 vCPUs (AMD EPYC).", "r²SCAN single point, at the higher cutoff and on the finer mesh, in our DFT code, 4 runs (127 atoms): 322 to 393 s each on 16 vCPUs (AMD EPYC)."]}